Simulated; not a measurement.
{"formula": "La2Zn7Ga", "space_group": "P-4m2", "property": "Bader charges", "method": {"name": "r²SCAN, with Bader's analysis of the density", "program": "our DFT code", "known_error": "In our tests on over 100 crystals, our DFT code's and VASP's mean charges of an element differed by 0.01 e in the median, and by about 0.3 e at most, in perchlorates, where our DFT code's match a calculation with all the electrons."}, "notes": ["Sites are numbered by element in the order of the structure's list, and are given only where an element's atoms differ by 0.05 e or more.", "A Bader charge is not an oxidation state: in a salt it's usually smaller, and in an alloy it also counts how the atoms share the space.", "Our own script averages the atoms' charges, and gives any maximum of the density on a bond between two like atoms of a non-metal or metalloid to those atoms.", "Electrons between the atoms, as in an electride, count as an atom's unless the density has a maximum there."], "values": {"mean_charges_e": {"La": 1.5, "Zn": -0.38, "Ga": -0.38}, "charges_of_unlike_sites_e": {"Zn1": -0.3, "Zn2": -0.29, "Zn3": -0.26, "Zn4": -0.43, "Zn5": -0.46}, "mean_basin_volumes_Å3": {"La": 23.0, "Zn": 18.3, "Ga": 19.9}}, "structure": {"cell": {"a": 4.323, "c": 10.376}, "sites": [["La", "2g", 0, 0.5, 0.2494], ["Zn", "1a", 0, 0, 0], ["Zn", "1b", 0.5, 0.5, 0], ["Zn", "1c", 0.5, 0.5, 0.5], ["Zn", "2g", 0, 0.5, 0.6321], ["Zn", "2g", 0, 0.5, 0.8716], ["Ga", "1d", 0, 0, 0.5]], "relaxed_in": "r²SCAN", "starting_structure": "a calculated one from the Alexandria database"}, "ground_state": {"method": "r²SCAN", "program": "our DFT code", "energy_above_hull_meV_per_atom": 14, "magnetic_order": "none"}, "run_times": {"this_property": ["Our DFT code, r²SCAN single point with Bader charges (10 atoms, 432 k-points): 44 s on 4 vCPUs (AMD EPYC)."]}}